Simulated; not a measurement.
{"formula": "SrRuIn4", "space_group": "Pmma", "property": "optical response and colour of a metal", "method": {"name": "r²SCAN", "program": "dft", "known_error": "In our tests on 21 metals, its reflectance near 633 nm missed the measured one by 4 percentage points in the median, but by 19 to 28 in copper, TiN and AuAl₂, and in an earlier test by 38 in VN."}, "notes": ["The spectrum is that of independent particles, without local fields or spin–orbit coupling. The free electrons' damping isn't calculated, but taken as 0.1 eV. The transitions between bands are smeared by 0.1 eV, and their lifetimes, which would smooth peaks and dips, are left out.", "A reflectance is a flat surface's at normal incidence, and the colour is that of its mirror reflection in daylight. They and ε are means over polarisations. The film is free-standing and has that mean ε, and the sunlight is AM1.5G. The sphere is far smaller than the wavelength, and a value for a range is a mean over photon energy.", "The lowest plasmon is taken as the first energy at which ε₁ rises through zero with an ε₂ under 2, or under 5 if that zero is sharp. The strongest peak of energy loss can lie far higher. Over 8 eV ε₁ often grazes zero, so the plasmon can be many eV wide, and another zero could have counted. Its energy hasn't been tested against measurement."], "structure": {"cell": {"a": 8.641, "b": 4.371, "c": 7.739}, "sites": [["Sr", "2e", 0.25, 0, 0.3897], ["Ru", "2e", 0.25, 0, 0.8104], ["In", "2a", 0, 0, 0], ["In", "2f", 0.25, 0.5, 0.0537], ["In", "4j", 0.0702, 0.5, 0.6915]], "relaxed_in": "r²SCAN", "starting_structure": "a calculated one from the Alexandria database"}, "values": {"unscreened_plasma_energy_of_free_electrons_eV": 3.51, "least_unscreened_plasma_energy_over_polarisations_eV": 2.57, "polarisation_of_plasmon_and_onset": "along b", "lowest_plasmon_eV": 12.02, "interband_onset_eV": null, "reflectance_percent": {"450 nm": 52, "550 nm": 57, "633 nm": 55, "650 nm": 54}, "permittivity_at_633_nm": {"ε1": 4.7, "ε2": 26}, "interband_ε2": {"0.5 eV": 41, "0.75 eV": 20, "1 eV": 17, "1.25 eV": 20, "1.5 eV": 24, "2 eV": 26, "3 eV": 16, "5 eV": 7.3}, "colour_CIELAB": {"L*": 80, "a*": -1, "b*": 4, "C*": 4}, "sunlight_absorbed_by_an_opaque_piece_percent": 45, "daylight_through_a_10_nm_film_percent": 20, "width_of_hyperbolic_range_eV": 0.0, "absorption_of_a_small_sphere_in_water_um2_per_um3": {"400 to 700 nm": 14, "700 to 1350 nm": 5.2}, "mean_interband_ε2_from_800_to_2500_nm": 22}, "ground_state": {"method": "r²SCAN", "program": "dft", "energy_above_hull_meV_per_atom": 70, "magnetic_order": "none"}, "notes_on_the_results": {"notes": ["The free electrons' plasma energy is 3.51 eV (3.4 along a, 4.3 along b and 2.6 along c). The plasmon is given for light polarised along b, where the crystal conducts best. That polarisation's ε₁ first rises through zero at 1.00 eV, but with an ε₂ of 18 that is too damped to count as a plasmon. The lowest zero that is sharp, or has little loss, is the plasmon at 12.02 eV.", "Up to 8 eV, the mean ε₂ of the transitions between bands has a local peak of 26 at 2.0 eV. For light polarised along b, the ε₂ of the transitions between bands is already over 1 at 0.3 eV, the lowest energy that is looked at, so no onset is given. A clear window, in which it stays under 1 just above the plasmon, is looked for only where the plasmon lies under 5 eV.", "At 633 nm, by axis, ε is 4.9 + 27i along a, 6.4 + 19i along b and 2.8 + 32i along c. Depending on the polarisation, it reflects 56% along a, 49% along b and 60% along c, a contrast of 11 points.", "The absorption of a small sphere of it in water has no strong, clear peak between 0.5 and 5 eV, but rises to 72 μm² per μm³ by 5 eV. The sphere's plasmon needs ε₁ near −3.5 and a small ε₂.", "From 2.02 eV to 2.69 eV, ε₁ is negative for one polarisation and positive for another, and that is the widest of several such stretches. But to count as hyperbolic it has to be larger in size than ε₂ in both, and no such range is 0.05 eV wide. Within that stretch it comes nearest at 2.11 eV, where ε is −1.7 + 28i along a, 3.4 + 21i along b and −3.9 + 27i along c."]}, "run_times": {"this_property": ["r²SCAN single point with independent-particle optics (12 atoms, 224 k-points, 112-point k-mesh for the optics, 182 bands, k·p interpolation between the k-points): 2.7 min on 4 vCPUs (AMD EPYC)."]}}